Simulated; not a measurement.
{"formula": "MgBeSn2As4", "space_group": "I-4", "property": "Seebeck coefficient against doping and temperature", "of": {"carriers": "electrons"}, "method": {"name": "Boltzmann equation at a constant relaxation time, on r²SCAN's bands with spin–orbit coupling and without rVV10", "program": "The DFT code and BoltzTraP2 26.3.1", "known_error": "In our tests on 18 doped crystals with gaps under 1 eV in r²SCAN, it missed 76 measured coefficients by 24 μV/K in the median, and nine in ten by under 100."}, "notes": ["BoltzTraP2 interpolated the bands from 288 k-points that symmetry leaves distinct, and misses further points near the edges by about 1 meV.", "Each mass is that of one parabolic band with as many electrons and the same conductivity or Seebeck coefficient. Those are of the electrons alone, and count the undoped crystal's own among them.", "The values without an axis are for grains of all orientations side by side.", "While one sign of carrier conducts, the coefficient depends on how the relaxation time changes with energy, and not on its length. The second set of values has scattering in proportion to the density of states, which in doped crystals missed measurements by more, nearly always falling short, and sometimes had the wrong sign.", "Doping only moves the Fermi level in the static crystal's bands, which is crude at 10²¹ per cm³. Phonon drag and polarons are left out, and whether the crystal can be so doped or so heated isn't calculated.", "The remaining notes are on the crystal's structure and ground state.", "With spin–orbit coupling a gap in r²SCAN+rVV10 is usually too narrow, so it needn't be nearer the real one than the gap without."], "caution": "Some of these results are doubtful; see the notes after them.", "structure": {"cell": {"a": 5.787, "c": 11.729}, "sites": [["Mg", "2a", 0, 0, 0], ["Be", "2c", 0, 0.5, 0.25], ["Sn", "2b", 0, 0, 0.5], ["Sn", "2d", 0, 0.5, 0.75], ["As", "8g", 0.2217, 0.273, 0.1341]], "relaxed_in": "r²SCAN+rVV10", "starting_structure": "a calculated one from the Open Quantum Materials Database"}, "values": {"net_doping_per_cm3": [1e+18, 1e+19, 1e+20, 1e+21], "seebeck_coefficient_microvolt_per_K": {"300 K": [-378, -193, -65, -36], "600 K": [-483, -289, -130, -73], "900 K": [-507, -364, -193, -103]}, "seebeck_coefficient_with_scattering_by_density_of_states_microvolt_per_K": {"300 K": [-301, -133, -23, 10], "600 K": [-406, -215, -56, 14], "900 K": [-443, -272, -95, 4]}, "seebeck_coefficient_by_axis_microvolt_per_K": {"a": {"300 K": [-380, -195, -68, -38], "600 K": [-487, -294, -136, -76], "900 K": [-521, -372, -200, -106]}, "c": {"300 K": [-370, -185, -55, -13], "600 K": [-465, -271, -103, -43], "900 K": [-443, -330, -152, -73]}}, "conductivity_over_relaxation_time_1e18_per_ohm_m_s": {"300 K": [0.14, 1.3, 11, 53], "600 K": [0.12, 1.1, 9.5, 52], "900 K": [0.1, 0.93, 8.2, 50]}, "conductivity_over_relaxation_time_by_axis_1e18_per_ohm_m_s": {"a": {"300 K": [0.16, 1.5, 13, 73], "600 K": [0.14, 1.4, 12, 71], "900 K": [0.13, 1.1, 10, 68]}, "c": {"300 K": [0.092, 0.86, 6.1, 13], "600 K": [0.07, 0.68, 5.1, 14], "900 K": [0.058, 0.5, 4.0, 14]}}, "undoped_seebeck_coefficient_microvolt_per_K": {"600 K": -303, "900 K": -179}, "undoped_seebeck_coefficient_with_scattering_by_density_of_states_microvolt_per_K": {"600 K": -496, "900 K": -347}, "undoped_seebeck_coefficient_by_axis_microvolt_per_K": {"a": {"600 K": -359, "900 K": -237}, "c": {"600 K": -122, "900 K": 21}}, "undoped_conductivity_over_relaxation_time_1e18_per_ohm_m_s": {"600 K": 0.0013, "900 K": 0.04}, "undoped_conductivity_over_relaxation_time_by_axis_1e18_per_ohm_m_s": {"a": {"600 K": 0.0015, "900 K": 0.046}, "c": {"600 K": 0.0009, "900 K": 0.027}}, "undoped_carriers_of_each_sign_per_cm3": {"600 K": 7500000000000000.0, "900 K": 2.8e+17}, "fermi_level_above_the_conduction_band_bottom_eV": {"300 K": [-0.04, 0.03, 0.17, 0.44], "600 K": [-0.15, -0.03, 0.14, 0.42], "900 K": [-0.29, -0.11, 0.09, 0.39]}, "conductivity_mass_in_electron_masses": {"300 K": [0.21, 0.21, 0.27, 0.53], "600 K": [0.24, 0.25, 0.3, 0.54], "900 K": [0.3, 0.3, 0.34, 0.56]}, "seebeck_mass_in_electron_masses": {"300 K": [0.41, 0.42, 0.48, 1.2], "600 K": [0.46, 0.47, 0.54, 1.3], "900 K": [0.56, 0.57, 0.65, 1.2]}, "highest_power_factor_over_relaxation_time_1e10_W_per_m_K2_s": {"300 K": 6.9, "600 K": 28, "900 K": 53}, "doping_at_that_power_factor_per_cm3": {"300 K": 1e+21, "600 K": 1e+21, "900 K": 1e+21}, "seebeck_coefficient_at_that_power_factor_microvolt_per_K": {"300 K": -36, "600 K": -73, "900 K": -103}, "with_a_coefficient_of_at_least_100_microvolt_per_K": {"highest_power_factor_over_relaxation_time_1e10_W_per_m_K2_s": {"300 K": 5.4, "600 K": 17}, "doping_at_that_power_factor_per_cm3": {"300 K": 2e+19, "600 K": 2e+20}, "seebeck_coefficient_at_that_power_factor_microvolt_per_K": {"300 K": -135, "600 K": -101}}, "gap_of_these_bands_eV": 0.84}, "ground_state": {"method": "r²SCAN+rVV10", "program": "dft", "energy_above_hull_meV_per_atom": 23, "magnetic_order": "none"}, "notes_on_the_results": {"notes": ["The undoped crystal's own electrons and holes change the coefficient by 10 μV/K or more up to 10¹⁸ per cm³ at 900 K, and the second set's often at heavier doping and lower temperature too. Those values hang on the gap, and on giving electrons and holes the same relaxation time. r²SCAN usually makes a gap too narrow. HSE06 gives these bands a gap of 1.20 eV.", "The bands have a gap of 0.84 eV, against a gap of 0.94 eV without spin–orbit coupling.", "Within 0.3 eV of their bottom, the conduction bands have minima at Γ (one valley) and at the zone-boundary point k = (0.5, 0.5, 0) (2 valleys, 0.01 eV higher). Here k is in the reciprocal axes of the conventional cell. Valleys with a barrier of under 15 meV between them count as one.", "The undoped values hang on the gap, and the coefficient above all on the assumption that electrons and holes have the same relaxation time. At 600 K they hold only for a perfect crystal, since a real one's defects can outnumber so few carriers. At 300 K the gap is too wide for the sums to give them.", "The highest power factor is sought among the dopings of 10¹⁷ to 10²¹ per cm³ that give the coefficient the carriers' own sign, and leave the Fermi level within 0.5 eV of the gap. At 300, 600 and 900 K it is still rising at one of those limits. At 300 and 600 K its coefficient is under 100 μV/K in size, so the carriers' own conduction of heat would leave a poor thermoelectric.", "The remaining notes are on the crystal's structure and ground state.", "At its size, the gap in r²SCAN+rVV10 is typically 20 to 40% too narrow, by our tests, and can be under half the real one."]}, "run_times": {"this_property": ["r²SCAN single point, 2 runs (8 atoms): 7 s (200 k-points) and 8 s (4×4×4 k-mesh) on 4 vCPUs.", "r²SCAN single point with band energies, 2 runs (8 atoms, 128 k-points): 10 s (bands at 8 k-points) and 16 s (bands at 97 k-points) on 4 vCPUs.", "r²SCAN+SOC single point with band energies, 4 runs (8 atoms, 5×5×5 k-mesh): from 18 s (bands at 20 k-points) to 83 s (bands at 134 k-points) on 16 vCPUs (AMD EPYC), summing to 2.9 min.", "BoltzTraP2, band interpolation and Boltzmann transport (8 atoms, 14 bands, 288 irreducible k-points): 21 s on 4 vCPUs (AMD EPYC).", "BoltzTraP2, band interpolation and search for valleys (8 atoms, 14 bands, 288 irreducible k-points): 16 s on 4 vCPUs (AMD EPYC).", "Together these used 52 vCPU-minutes."]}}